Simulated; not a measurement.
{"formula": "Ba10N5Cl4F", "space_group": "R-3m", "property": "electric field gradients and quadrupole couplings", "method": {"name": "r²SCAN+rVV10", "program": "dft", "known_error": "In our tests on 74 crystals, 83 quadrupole couplings of various elements lay typically 10% from the measured ones, and within 25% four times in five, though small ones can be far off."}, "notes": ["The gradients are for atoms at rest. Vzz is the tensor's principal value of largest size. A coupling is the size of eQVzz/h, for the isotope's tabulated quadrupole moment Q (Stone, IAEA, INDC(NDS)-0833, 2021). A site's number counts its element's sites in the structure's order.", "The remaining notes are on the crystal's structure and ground state.", "The gap in r²SCAN+rVV10 is typically 20 to 30% too narrow, by our tests."], "values": {"sites": {"Ba1": {"Vzz_1e21_V_per_m2": -1.09, "asymmetry": 0.0, "isotope": "137Ba", "quadrupole_coupling_size_MHz": 6.21, "highest_NQR_line_MHz": 3.1}, "Ba2": {"Vzz_1e21_V_per_m2": 6.81, "asymmetry": 0.0, "isotope": "137Ba", "quadrupole_coupling_size_MHz": 38.9, "highest_NQR_line_MHz": 19.4}, "Ba3": {"Vzz_1e21_V_per_m2": -1.09, "asymmetry": 0.0, "isotope": "137Ba", "quadrupole_coupling_size_MHz": 6.2, "highest_NQR_line_MHz": 3.1}, "Ba4": {"Vzz_1e21_V_per_m2": -1.09, "asymmetry": 0.0, "isotope": "137Ba", "quadrupole_coupling_size_MHz": 6.21, "highest_NQR_line_MHz": 3.11}, "Ba5": {"Vzz_1e21_V_per_m2": -0.91, "asymmetry": 0.0, "isotope": "137Ba", "quadrupole_coupling_size_MHz": 5.18, "highest_NQR_line_MHz": 2.59}, "N1": {"Vzz_1e21_V_per_m2": 0.9, "asymmetry": 0.0, "isotope": "14N", "quadrupole_coupling_size_MHz": 0.443, "highest_NQR_line_MHz": 0.332}, "N2": {"Vzz_1e21_V_per_m2": 0.73, "asymmetry": 0.0, "isotope": "14N", "quadrupole_coupling_size_MHz": 0.361, "highest_NQR_line_MHz": 0.271}, "N3": {"Vzz_1e21_V_per_m2": 0.9, "asymmetry": 0.0, "isotope": "14N", "quadrupole_coupling_size_MHz": 0.443, "highest_NQR_line_MHz": 0.332}, "Cl1": {"Vzz_1e21_V_per_m2": 1.27, "asymmetry": 0.0, "Vzz_axis": "along c", "isotope": "35Cl", "quadrupole_coupling_size_MHz": 2.5, "highest_NQR_line_MHz": 1.25}, "Cl2": {"Vzz_1e21_V_per_m2": 1.28, "asymmetry": 0.0, "Vzz_axis": "along c", "isotope": "35Cl", "quadrupole_coupling_size_MHz": 2.52, "highest_NQR_line_MHz": 1.26}, "F": {"Vzz_1e21_V_per_m2": -0.57, "asymmetry": 0.0}}}, "structure": {"cell": {"a": 4.055, "c": 110.679}, "sites": [["Ba", "6c", 0, 0, 0.0555], ["Ba", "6c", 0, 0, 0.151], ["Ba", "6c", 0, 0, 0.2512], ["Ba", "6c", 0, 0, 0.3467], ["Ba", "6c", 0, 0, 0.4576], ["N", "3a", 0, 0, 0], ["N", "6c", 0, 0, 0.1957], ["N", "6c", 0, 0, 0.4021], ["Cl", "6c", 0, 0, 0.1032], ["Cl", "6c", 0, 0, 0.2989], ["F", "3b", 0, 0, 0.5]], "relaxed_in": "r²SCAN+rVV10", "starting_structure": "a guess, made by putting other elements into another crystal's structure, and relaxing or resizing it with learned potentials"}, "ground_state": {"method": "r²SCAN+rVV10", "program": "dft", "energy_above_hull_meV_per_atom": 1, "magnetic_order": "none"}, "notes_on_the_results": {"notes": ["By Löwdin's projections, Cl1's p orbital along the axis of Vzz holds 1.80 electrons, and the two across it 1.84 each on average; Cl2's p orbital along the axis of Vzz holds 1.80 electrons, and the two across it 1.84 each on average. These counts move charge from anions to cations, so they compare only between sites with like neighbours, and to about 0.03 electron. In our tests an imbalance of under 0.2 electron followed the gradient poorly."]}, "run_times": {"this_property": ["r²SCAN+rVV10 single point with electric field gradients (20 atoms, 100 k-points): 12 s on 16 vCPUs (AMD EPYC).", "r²SCAN+rVV10 single point (20 atoms, 100 k-points): 20 s on 16 vCPUs (Intel Xeon).", "Together these used 8.5 vCPU-minutes."]}}